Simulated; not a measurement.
{"formula": "Sr2MnAlTe5", "space_group": "Cmc2_1", "property": "plasma frequency and Fermi velocity", "method": {"name": "r²SCAN+rVV10", "program": "The DFT code and BoltzTraP2 26.3.1", "known_error": "In our tests on 28 metals, its plasma frequencies missed the measured ones by 13% in the median and were mostly too high, most of all in the magnets Fe and FeSn, at 1.7 and 2.6 times the measured."}, "notes": ["BoltzTraP2 interpolated the bands from 501 irreducible k-points. The sums over the Fermi surface are at 300 K, without spin–orbit coupling. The plasma frequency is Drude's, unscreened. All electrons are taken to have one mean free path λ, which isn't calculated. Correlations that make electrons heavier are left out.", "These are the figures of the magnetic order that is given, and can change much with that order.", "The remaining notes are on the crystal's structure and ground state.", "r²SCAN+rVV10 can give a metal moments that are too large, or that the real one lacks, and can choose the wrong order."], "caution": "Some of these results are doubtful; see the notes after them.", "values": {"plasma_frequency_eV": 1.07, "rms_fermi_velocity_1e5_m_per_s": 2.44, "resistivity_times_mean_free_path_1e-16_ohm_m2": 126, "lowest_plasma_frequency_eV": 0.49, "highest_plasma_frequency_eV": 1.35, "resistivity_times_mean_free_path_along_best_axis_1e-16_ohm_m2": 89.1, "resistivity_times_mean_free_path_along_worst_axis_1e-16_ohm_m2": 295, "spin_polarisation_of_current_percent": 96}, "structure": {"cell": {"a": 4.263, "b": 20.114, "c": 13.399}, "sites": [["Sr", "4a", 0, 0.1081, 0], ["Sr", "4a", 0, 0.1199, 0.3616], ["Mn", "4a", 0, 0.2274, 0.6272], ["Al", "4a", 0, 0.4278, 0.2135], ["Te", "4a", 0, 0.0503, 0.6025], ["Te", "4a", 0, 0.2754, 0.9898], ["Te", "4a", 0, 0.2999, 0.2595], ["Te", "4a", 0, 0.3609, 0.675], ["Te", "4a", 0, 0.4898, 0.3808]], "relaxed_in": "r²SCAN+rVV10", "starting_structure": "a calculated one from the Alexandria database"}, "ground_state": {"method": "r²SCAN+rVV10", "program": "dft", "energy_above_hull_meV_per_atom": 73, "magnetic_order": "ferromagnetic", "kind_of_order_is_decided_in_this_method": false}, "notes_on_the_results": {"notes": ["The plasma frequency is 1.35 eV along a, 1.17 along c and 0.49 along b, with a root mean square of 1.07.", "The resistivity times λ is 89.1 × 10⁻¹⁶ Ω m² along a, 110 along c and 295 along b, with a harmonic mean of 126.", "The mean plasma frequency is 1.06 eV for the majority spin and 0.14 eV for the minority spin, which add in squares. In these sums the two spins have 0.23 and 0.01 states per eV and atom, with root-mean-square velocities of 2.45 and 1.93 × 10⁵ m/s. With one relaxation time, the current's spin polarisation is 96%, in favour of the majority spin.", "In this method it has few carriers, whose number rests on a slight overlap of the bands, so these figures are only rough.", "The remaining notes are on the crystal's structure and ground state.", "The magnetic order is undecided, since the lowest states are too close to rank with confidence."]}, "run_times": {"this_property": ["r²SCAN+rVV10 single point with band energies, 7 runs (18 atoms, 160 k-points, spin-polarised): from 65 s (bands at 34 k-points) to 7.2 min (bands at 320 k-points) on 16 vCPUs (AMD EPYC), summing to 30 min.", "BoltzTraP2, band interpolation and Boltzmann transport, 4 runs (18 atoms, 12 bands): from 2 s (34 irreducible k-points) to 4 s (501 irreducible k-points) on 4 vCPUs (AMD EPYC), summing to 13 s.", "Together these used 7.9 vCPU-hours."]}}